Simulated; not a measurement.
{"formula": "TiRuP", "space_group": "P-62m", "property": "shifts of the vibrations at Γ with pressure", "method": {"name": "harmonic modes at Γ, from force constants by perturbation theory in r²SCAN, in cells with 2% less and more volume, with the shape and atoms relaxed", "program": "The DFT code, with our own scripts for the modes and their slopes", "known_error": "In our only test on a metal, Sb, the slope was nearly twice the measured one, while in 14 insulators without moments, half of 62 measured slopes, all under 10 cm⁻¹ per GPa, were met within 0.4."}, "notes": ["A Grüneisen parameter is −d ln ν/d ln V, and a slope is that times the frequency over the bulk modulus, both at zero pressure and 0 K.", "In our tests, two codes' Grüneisen parameters differed by up to 0.15 for lines above 170 cm⁻¹, and mostly by up to 0.4 for those from 90 to 150, and none under 90 was compared. For a line near 90 cm⁻¹ that pressure softens fast, they were −5.9 and −4.4.", "In our tests on 20 non-magnetic metals in r²SCAN, 1.5 times the k-points along each axis changed the highest line's Grüneisen parameter by 3% or less in 18, and by 10 and 14% in the other two.", "The k-points can move a metal's low modes far: in our tests a denser mesh raised one by half in one metal, and made a large imaginary one real in another.", "The remaining notes are on the crystal's structure and ground state.", "A real form can lie above another if it is made at high pressure or temperature. DFT can also misrank two forms, as r²SCAN puts rutile above anatase, and hcp Co above bcc."], "caution": "Some of these results are doubtful; see the notes after them.", "structure": {"cell": {"a": 6.223, "c": 3.663}, "sites": [["Ti", "3f", 0.4173, 0, 0], ["Ru", "3g", 0.7489, 0, 0.5], ["P", "1a", 0, 0, 0], ["P", "2d", "1/3", "2/3", 0.5]], "relaxed_in": "r²SCAN", "starting_structure": "a calculated one from the Materials Project"}, "values": {"highest_mode_slope_cm-1_per_GPa": 4.1, "highest_mode_gruneisen_parameter": 2.34, "least_gruneisen_parameter_of_modes_from_50_cm-1": 1.35, "modes": [{"frequency_cm-1": 80, "symmetry": "E″", "allowed_in": "Raman", "gruneisen_parameter": 8.1, "slope_cm-1_per_GPa": 2.8, "kinetic_energy_and_motion": "Ru 100%"}, {"frequency_cm-1": 83, "symmetry": "A2″", "allowed_in": "infrared", "gruneisen_parameter": 5.2, "slope_cm-1_per_GPa": 1.8, "kinetic_energy_and_motion": "Ti 40%, Ru 35%, P 25%"}, {"frequency_cm-1": 154, "symmetry": "E′", "allowed_in": "Raman and infrared", "gruneisen_parameter": 2.8, "slope_cm-1_per_GPa": 1.8, "kinetic_energy_and_motion": "Ti 63%, P 29%"}, {"frequency_cm-1": 176, "symmetry": "A2′", "allowed_in": "neither Raman nor infrared", "gruneisen_parameter": 3.25, "slope_cm-1_per_GPa": 2.4, "kinetic_energy_and_motion": "Ti 64%, Ru 36%"}, {"frequency_cm-1": 183, "symmetry": "E′", "allowed_in": "Raman and infrared", "gruneisen_parameter": 2.72, "slope_cm-1_per_GPa": 2.1, "kinetic_energy_and_motion": "Ti 71%, Ru 29%"}, {"frequency_cm-1": 211, "symmetry": "A2′", "allowed_in": "neither Raman nor infrared", "gruneisen_parameter": 1.35, "slope_cm-1_per_GPa": 1.2, "kinetic_energy_and_motion": "Ru 64%, Ti 36%"}, {"frequency_cm-1": 212, "symmetry": "E″", "allowed_in": "Raman", "gruneisen_parameter": 2.51, "slope_cm-1_per_GPa": 2.3, "kinetic_energy_and_motion": "Ti 100%"}, {"frequency_cm-1": 221, "symmetry": "E′", "allowed_in": "Raman and infrared", "gruneisen_parameter": 1.37, "slope_cm-1_per_GPa": 1.3, "kinetic_energy_and_motion": "Ru 80%"}, {"frequency_cm-1": 236, "symmetry": "A1′", "allowed_in": "Raman", "gruneisen_parameter": 1.89, "slope_cm-1_per_GPa": 1.9, "kinetic_energy_and_motion": "Ti 99%"}, {"frequency_cm-1": 270, "symmetry": "A1′", "allowed_in": "Raman", "gruneisen_parameter": 2.06, "slope_cm-1_per_GPa": 2.4, "kinetic_energy_and_motion": "Ru 99%"}, {"frequency_cm-1": 273, "symmetry": "A1″", "allowed_in": "neither Raman nor infrared", "gruneisen_parameter": 1.7, "slope_cm-1_per_GPa": 2.0, "kinetic_energy_and_motion": "P 100%"}, {"frequency_cm-1": 326, "symmetry": "E′", "allowed_in": "Raman and infrared", "gruneisen_parameter": 2.07, "slope_cm-1_per_GPa": 2.9, "kinetic_energy_and_motion": "P 68%, Ti 21%; stretches Ru–P"}, {"frequency_cm-1": 346, "symmetry": "A2″", "allowed_in": "infrared", "gruneisen_parameter": 1.81, "slope_cm-1_per_GPa": 2.7, "kinetic_energy_and_motion": "P 66%, Ti 34%"}, {"frequency_cm-1": 387, "symmetry": "E′", "allowed_in": "Raman and infrared", "gruneisen_parameter": 1.82, "slope_cm-1_per_GPa": 3.0, "kinetic_energy_and_motion": "P 86%; stretches Ru–P"}, {"frequency_cm-1": 398, "symmetry": "E′", "allowed_in": "Raman and infrared", "gruneisen_parameter": 1.76, "slope_cm-1_per_GPa": 3.0, "kinetic_energy_and_motion": "P 88%; stretches Ru–P"}, {"frequency_cm-1": 407, "symmetry": "A2″", "allowed_in": "infrared", "gruneisen_parameter": 2.34, "slope_cm-1_per_GPa": 4.1, "kinetic_energy_and_motion": "P 91%; stretches Ru–P"}], "bulk_modulus_GPa": 234, "percent_change_of_axes_for_1_percent_of_volume": {"a": 0.3, "c": 0.39}}, "ground_state": {"method": "r²SCAN", "program": "dft", "energy_above_hull_meV_per_atom": 12, "magnetic_order": "none"}, "notes_on_the_results": {"notes": ["If it's really a metal, free electrons largely hide the infrared lines.", "A separate calculation of its harmonic spectrum, by frozen waves, found no imaginary mode at its own wavevectors.", "The remaining notes are on the crystal's structure and ground state.", "The crystal lies 12 meV per atom above another structure of this formula, one built by analogy with a form of TiFeP, in space group Pnma."]}, "run_times": {"this_property": ["r²SCAN relaxation in a fixed cell, 5 runs (9 atoms, 896 k-points): from 9 s (2 steps) to 15 s (4 steps) on 16 vCPUs (AMD EPYC), summing to 61 s.", "r²SCAN DFPT Γ-point phonons with their ground state, 3 runs (9 atoms, 896 k-points): 11 to 12 min each on 16 vCPUs (AMD EPYC), summing to 33 min.", "Together these used 9.2 vCPU-hours."]}}